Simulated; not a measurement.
{"property": "core-level binding energies and their shifts (XPS)", "surface": "amorphous SiO₂ with 4.1 Si–CH₃ per nm²", "species": "GaEt3 (triethylgallium), adsorbed whole. Its Ga is near enough to the surface's O for a long or partial bond.", "structure_from": "r²SCAN+rVV10 in our DFT code relaxed it, after a search with a learned potential. It's the lowest structure found in which the adsorbate stays whole, and its reactions, which may lead lower, weren't searched for. In that functional it lies at -0.74 eV from the clean slab and the free adsorbate.", "series": ["Core levels after adsorption of GaEt3 on the metals, nitrides and oxides that meet in selective deposition, changing the surface", "Core levels after adsorption of GaEt3 on amorphous SiO₂, changing how the surface is ended"], "slab": "The slab was cut from a glass that the learned potential PET-MAD-S 1.6 quenched from the melt, and that r²SCAN+rVV10 relaxed to zero stress. Its lower part is held, and the cut bonds there are capped with H or OH. That potential chose which silanols to condense, and annealed the top, and r²SCAN+rVV10 then chose among several forms. CH₃ took the place of every silanol's OH, and one Si bears two. Here its cell has 54 O, 29 Si, 39 H, 12 C and Ga in all, on 1.45 nm², which makes 0.69 of the added species per nm². This is one patch of 1.5 nm² of one glass, whose sites differ from each other and from other patches'. It has strained small rings, and hollows about 5 Å deep. Its CH₃ are crowded, so taking one off can also release strain.", "definition": "A binding energy is the energy that takes one electron out of that atom's core shell, with the other electrons relaxed and the nuclei held, as in the main line of an X-ray photoelectron spectrum (XPS). It counts from the clean face's vacuum level, with the substrate's own lines held where they are on the clean face, as spectra are aligned in practice. A measured spectrum counts from the sample's Fermi level, and so lies several eV lower, so it's the distances between the lines here, the substrate's included, that compare with one. A shift is this line less the other, so that a positive one is a higher binding energy. Its initial-state part is the change in the depth of the shell's Kohn–Sham level without a hole, and its final-state part is the rest, which is negative where the hole is better screened. Satellites, multiplets and vibrations are left out.", "method": "Plane-wave PAW DFT in VASP 6.6.1, in r²SCAN, HSE06 and PBEsol, all on that one structure, with a cutoff of 450 eV, real-space projectors, Gaussian smearing of 0.05 eV, the Γ point, and the Coulomb kernel cut off across the vacuum. The PAW files are O, Si_GW, H, C and Ga_d. Each energy is the difference of two self-consistent total energies, with and without the hole (ΔSCF). The hole is spherical and has no spin, and the rest of the core is frozen. The runs have no spin. The electron leaves the slab. Our own classical correction turns the thin slab, with a hole in every cell, into a thick solid with one hole. It treats the hole as a charge in a layered dielectric (after Komsa and Pasquarello, Phys. Rev. Lett. 110, 095505, 2013), whose permittivity is the slab's own answer to a field in r²SCAN. With a hole the bands' fillings are held, with few or no empty bands, so VASP's warnings of too few bands and of their order are expected. The energy is minimised until a step gains under 3 meV, or for at most 16 steps (twice, if those still gain over 30), in PBEsol from the ground state's orbitals, and then in each other functional from the last one's. That aims at the state which grows out of the ground state, though where the hole pulls an empty level down, electrons can drift into it. Charges are Bader's, from critic2, and count the hole's own. They're only a rough guide to a shift, since a hole makes its atom's basin swell, and the border between two atoms of one element moves easily. So a species' gain of Bader electrons overstates what the hole draws from the slab, most of all where its atom is bonded to the surface. A bond here is a distance within about 0.4 Å of the sum of two covalent radii.", "scale": "The calculation gives only differences, so each functional is made to match one measured line of each element, which no shift depends on: Ga 2p3/2 at 1116.4 eV from the Fermi level in gallium (as given by the X-Ray Data Booklet), with HSE06 made to match r²SCAN on GaMe3 gas instead; C 1s at 290.84 eV in CH4 gas (as given by Wang and Chong, 2025); O 1s at 539.9 eV in H2O gas (as given by Ozaki et al., 2016); Si 2p3/2 at 107.1 eV in SiH4 gas (our estimate from the 107.3 eV that Ozaki et al., 2016 give for Si 2p, which we take for the doublet's centre). ", "known_errors": "Our lab check was on OH, water and small molecules on oxides, half of them on TiO₂. r²SCAN missed 14 measured shifts between two lines of one element in one sample by 0.30 eV on average, or 11% of their mean size (HSE06 by 0.31 eV and PBEsol by 0.29 eV), and by 1.1 at most, and had the right sign in 14 of the 14 of 0.2 eV or more. It missed 4 distances between lines of unlike elements by 0.34 eV on average, or 0.16% (HSE06 by 0.26 eV and PBEsol by 0.53 eV), and by 0.5 at most. That met our own marks. It had no case like this one, with such a species on this sort of substrate, so these values' errors may be larger. The scale of Ga is set in a metallic crystal, and carries over to other materials less well. On such scales r²SCAN's binding energies of gases were off from measurements by -0.1 to +0.1 eV for Sn, -1.2 to -0.3 eV for Ti, -1.1 to -0.3 eV for Cr, +0.3 to +0.4 eV for Fe and +0.2 to +0.9 eV for Co (at most 0.3%), and no other element was tested. A distance between such a line and another element's has that error too, and shifts between like compounds should be surer. On the molecules by which we chose the PAW files, r²SCAN's shifts differed on average from those of all-electron PySCF, whose whole core relaxes, by 0.04 eV for Ga (2%; 4 molecules; 0.29 eV in the final-state part alone), 0.05 eV for C (1%; 10 molecules; 0.03 eV in the final-state part alone), 0.03 eV for O (2%; 8 molecules; 0.05 eV in the final-state part alone) and 0.18 eV for Si (7%; 6 molecules; 0.11 eV in the final-state part alone). In tests on a few insulators and semiconductors, a line moved by 0.03 eV on average and 0.16 at most with the holes twice as far apart, at the same coverage (21 holes, in PBEsol); by 0.03 eV on average and 0.10 at most with a thicker slab (9 holes, in PBEsol); by 0.01 eV on average and 0.08 at most with a finer k-mesh (15 holes, in PBEsol); by 0.03 eV on average and 0.13 at most with a cutoff of 600 eV and exact projectors (9 holes, in r²SCAN). Between our thin slabs of one compound, the distance of the substrate's own lines from each other varies by up to about 0.4 eV (0.7 in SrTiO₃). No shift of a surface species from a free molecule was checked against measurements, and such a one also has the error of the face's vacuum level. The lines are for this coverage, and include the field of the species in the other cells. In three PBEsol tests outside metals, a quarter of the coverage moved a line by 0.14 to 0.37 eV, or 14 to 27% of the species' change to the vacuum level. A line also depends on its structure: bonds 0.02 Å shorter moved one molecule's Hf 4f by 0.22 eV.", "substrate": {"about": "Its own lines are of a hole on one atom near the clean slab's middle, which is only 5 Å under its outermost atoms, moved by their initial-state shifts to the mean of that element's atoms there.", "binding_energy_eV": {"Si 2p3/2": {"r²SCAN": 108.09, "HSE06": 108.1, "PBEsol": 107.83}, "O 1s": {"r²SCAN": 537.34, "HSE06": 537.28, "PBEsol": 537.31}}, "standard_deviation_of_those_atoms'_levels_in_r²SCAN_eV": {"Si": 0.22, "O": 0.18}, "electronic_permittivity_in_the_slab's_middle_in_r²SCAN": 2.3, "change_of_the_vacuum_level_from_the_clean_face's_in_r²SCAN_eV": 0.35}, "lines": [{"line": "Ga 2p3/2", "atom": "Ga1", "which_is": "Ga in GaEt3 (which has no bond to the surface), bonded to 3 C", "atoms_like_it_with_itself": 1, "bond_lengths_ang": {"C": [1.98, 1.98, 2.0]}, "height_over_the_clean_face's_outermost_heavy_atom_ang": 0.9, "binding_energy_eV": {"r²SCAN": 1121.25, "HSE06": 1121.25, "PBEsol": 1121.11}, "shifts": [{"from": "free GaEt3's Ga bonded to 3 C", "eV": {"r²SCAN": -1.51, "HSE06": -1.52, "PBEsol": -1.55}, "initial-state_part_in_r²SCAN_eV": -0.8, "final-state_part_in_r²SCAN_eV": -0.71}], "in_r²SCAN": {"bader_charge_without_and_with_the_hole_e": [1.26, 1.52], "species'_gain_of_bader_electrons_with_the_hole": 0.09, "correction_for_the_hole's_images_already_included_eV": 2.46}}, {"line": "C 1s", "atom": "C2", "which_is": "C in GaEt3 (which has no bond to the surface), bonded to 2 H, C and Ga", "atoms_like_it_with_itself": 3, "bond_lengths_ang": {"H": [1.1, 1.1], "C": [1.53], "Ga": [1.98]}, "height_over_the_clean_face's_outermost_heavy_atom_ang": 0.8, "binding_energy_eV": {"r²SCAN": 288.12, "HSE06": 288.14, "PBEsol": 288.21}, "shifts": [{"from": "free GaEt3's C bonded to 2 H, C and Ga", "eV": {"r²SCAN": -1.37, "HSE06": -1.37, "PBEsol": -1.4}, "initial-state_part_in_r²SCAN_eV": -0.66, "final-state_part_in_r²SCAN_eV": -0.71}], "in_r²SCAN": {"bader_charge_without_and_with_the_hole_e": [-0.35, -1.16], "species'_gain_of_bader_electrons_with_the_hole": 0.06, "range_of_the_like_atoms'_initial-state_shifts_from_this_one_eV": [-0.05, 0.06], "correction_for_the_hole's_images_already_included_eV": 2.45}}, {"line": "C 1s", "atom": "C3", "which_is": "C in GaEt3 (which has no bond to the surface), bonded to 3 H and C", "atoms_like_it_with_itself": 3, "bond_lengths_ang": {"H": [1.09, 1.09, 1.1], "C": [1.53]}, "height_over_the_clean_face's_outermost_heavy_atom_ang": 1.4, "binding_energy_eV": {"r²SCAN": 289.14, "HSE06": 289.15, "PBEsol": 289.13}, "shifts": [{"from": "free GaEt3's C bonded to 3 H and C", "eV": {"r²SCAN": -1.18, "HSE06": -1.19, "PBEsol": -1.22}, "initial-state_part_in_r²SCAN_eV": -0.49, "final-state_part_in_r²SCAN_eV": -0.69}], "in_r²SCAN": {"bader_charge_without_and_with_the_hole_e": [0.04, -1.11], "species'_gain_of_bader_electrons_with_the_hole": 0.05, "range_of_the_like_atoms'_initial-state_shifts_from_this_one_eV": [-0.02, 0.08], "correction_for_the_hole's_images_already_included_eV": 2.5}}], "agreement_of_the_functionals": {"shifts_whose_sign_they_agree_on": 3, "shifts_whose_sign_they_disagree_on": 0, "their_mean_span": "0.04 eV, or 3% of the shifts' mean size"}, "clean_face's_top_atoms'_binding_energies_in_r²SCAN_eV": ["C bonded to 3 H and Si, 0.7 Å deep: 289.31"], "structure": {"about": "In Å, with z along the outward normal. The atoms with lines are numbered, and the rest of the species and the slab's nearest atoms follow.", "cell_ang": [[12.048, 0.0, 0.0], [-0.184, 12.041, 0.0], [0.0, 0.0, 24.0]], "atoms": ["Ga1 0.00 0.00 0.00", "C2 -0.09 -1.98 -0.10", "C3 -1.38 -2.57 0.46", "H -1.41 -3.66 0.37", "H -1.50 -2.34 1.53", "H -2.26 -2.18 -0.04", "H 0.02 -2.27 -1.15", "H 0.78 -2.40 0.42", "C -1.33 2.58 -0.45", "C -1.59 1.17 0.08", "H -1.14 2.57 -1.53", "H -2.17 3.26 -0.28", "H -0.45 3.03 0.01", "H -1.86 1.23 1.15", "H -2.45 0.71 -0.41", "C 2.57 -0.16 1.47", "C 1.67 0.83 0.72", "H 2.04 -0.64 2.29", "H 2.93 -0.96 0.82", "H 3.46 0.33 1.90", "H 2.23 1.34 -0.06", "H 1.34 1.62 1.41", "H 3.04 -0.39 -1.28", "H 2.72 3.69 -0.09", "O 0.32 0.28 -2.40", "H -3.32 -4.66 -0.85", "H -4.08 2.36 -1.58", "O -1.98 -0.79 -2.52", "O 1.78 2.32 -2.46", "H 2.51 -3.22 -1.74", "O -4.19 -2.33 -1.98", "H 1.64 4.81 -0.90", "O -1.43 1.29 -4.13", "C 3.07 -0.33 -2.37", "Si 1.77 0.80 -2.97", "H -5.40 1.71 -0.61", "Si -3.09 -1.83 -3.05", "H -5.27 3.46 -0.87", "C 2.65 4.41 -0.91", "H 3.10 -4.40 -0.58", "C -5.14 2.48 -1.34", "Si -0.86 -0.07 -3.44", "Si 2.91 3.47 -2.47", "H 2.04 -4.91 -1.89", "H 2.86 -1.32 -2.78", "C 2.86 -4.25 -1.63"]}, "run_times": ["the ground state of a slab in VASP, in PBEsol and then r²SCAN and then HSE06, with its answer to a field (135 atoms): 994 s on 16 vCPUs (Intel Xeon).", "a core hole of a slab in VASP, in PBEsol and then r²SCAN and then HSE06, 3 runs (135 atoms): 560 to 685 s each on 16 vCPUs (AMD EPYC, Intel Xeon)."]}